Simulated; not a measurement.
{"formula": "MgHfIrPt", "space_group": "F-43m", "property": "plasma frequency and Fermi velocity", "method": {"name": "r²SCAN", "program": "The DFT code and BoltzTraP2 26.3.1", "known_error": "In our tests on 28 metals, its plasma frequencies missed the measured ones by 13% in the median and were mostly too high, most of all in the magnets Fe and FeSn, at 1.7 and 2.6 times the measured."}, "notes": ["BoltzTraP2 interpolated the bands from 120 irreducible k-points. The sums over the Fermi surface are at 300 K, without spin–orbit coupling. The plasma frequency is Drude's, unscreened. All electrons are taken to have one mean free path λ, which isn't calculated. Correlations that make electrons heavier are left out."], "values": {"plasma_frequency_eV": 6.2, "rms_fermi_velocity_1e5_m_per_s": 7.66, "resistivity_times_mean_free_path_1e-16_ohm_m2": 10.1}, "structure": {"cell": {"a": 6.417}, "sites": [["Mg", "4a", 0, 0, 0], ["Hf", "4b", 0.5, 0.5, 0.5], ["Ir", "4c", 0.25, 0.25, 0.25], ["Pt", "4d", 0.75, 0.75, 0.75]], "relaxed_in": "r²SCAN", "starting_structure": "a calculated one from the Alexandria database"}, "ground_state": {"method": "r²SCAN", "program": "dft", "energy_above_hull_meV_per_atom": 47, "magnetic_order": "none"}, "notes_on_the_results": {"notes": ["On their own k-mesh, these sums have 0.41 states per eV and atom at the Fermi level."]}, "run_times": {"this_property": ["r²SCAN single point with band energies, 3 runs (4 atoms, 9×9×9 k-mesh): from 12 s (bands at 47 k-points) to 28 s (bands at 320 k-points) on 4 vCPUs (Intel Xeon), summing to 59 s.", "BoltzTraP2, band interpolation and Boltzmann transport, 2 runs (4 atoms, 4 bands): 10 s (47 irreducible k-points) and 10 s (120 irreducible k-points) on 4 vCPUs (AMD EPYC).", "Together these used 5.3 vCPU-minutes."]}}